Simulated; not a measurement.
{"formula": "GdUH2I4", "space_group": "P-6m2", "property": "magnetic ordering temperature, exchange couplings and magnons", "method": {"name": "r²SCAN+rVV10 fit to collinear orders' energies, with a classical Monte Carlo", "program": "The DFT code and UppASD 6.0.2", "known_error": "Our tests had too few crystals with such spins to give its error."}, "notes": ["These values belong to the calculated collinear order, which may well not be the real one, and another order would have others.", "The couplings are from the energies of collinear orders, with the relaxed crystal held. 14 runs were made, in cells of up to 32 atoms, of which 2 are left out, for moments that changed their sizes or directions. The k-meshes have 24 to 98 points. The order's distortion, which is averaged out of the structure, is left out of these runs too. It lowers the calculated order, so the model can understate that order's stability and its ordering temperature.", "The Curie–Weiss temperature is much rougher than an ordering temperature, and can have the wrong sign where couplings compete.", "The model leaves out the spins' dipolar energy, which matters where they order at a few kelvin.", "The remaining notes are on the crystal's structure and ground state.", "A partly filled 5f shell has several states in r²SCAN, and a calculation can end in one that is up to 0.1 eV per atom above the lowest, with another gap and another ranking of the magnetic orders.", "The ground state's moments on uranium are the spins alone, without the orbital moments that spin–orbit coupling brings. The real moments on uranium, and their order, may be quite different, or they may vanish.", "r²SCAN puts the filled 5f levels of uranium too high and the empty ones too low, so the real gap may be much wider than r²SCAN's, as it was by 1.5 to 2 eV in our tests of three dioxides.", "The ground state's two gaps alone don't show whether spin–orbit coupling has inverted the bands.", "With spin–orbit coupling a gap in r²SCAN+rVV10 is usually too narrow, unless the bands are inverted, so it needn't be nearer the real one than the gap without.", "r²SCAN+rVV10 can choose the wrong magnetic order, or give one to a crystal that really has none."], "caution": "Some of these results are doubtful; see the notes after them.", "structure": {"cell": {"a": 4.056, "c": 15.498}, "sites": [["Gd", "1a", 0, 0, 0], ["U", "1b", 0, 0, 0.5], ["H", "1c", "1/3", "2/3", 0], ["H", "1f", "2/3", "1/3", 0.5], ["I", "2h", "1/3", "2/3", 0.3585], ["I", "2i", "2/3", "1/3", 0.1363]], "relaxed_in": "r²SCAN+rVV10", "starting_structure": "a calculated one from the Open Quantum Materials Database"}, "values": {"curie_temperature_K": null}, "ground_state": {"method": "r²SCAN+rVV10", "program": "dft", "energy_above_hull_meV_per_atom": 1, "magnetic_order": "ferrimagnetic", "kind_of_order_is_decided_in_this_method": false}, "notes_on_the_results": {"notes": ["Because of the f moments of U, none of the figures below is given as a value.", "They are fitted to E = −Σ J e·e over pairs of unit vectors, so a positive J favours parallel spins. There are 7 couplings, out to 8.1 Å, which take in those of longer bonds. Of the couplings, 1 is too small to tell from none, and taken as none. The fit misses the energies by 0.62 meV per spin, where those energies span 29 meV per spin. So large a misfit could hide weak couplings that matter, so the results are rough. The spins are Gd 7.0 and U 3.0 μB, by the orders' net moments. Spin–orbit coupling is left out, and the functional describes the f moments of U badly, so what follows may be far from the truth.", "The chief couplings in meV, each with the first atom's number of such neighbours and how their spins lie: Gd–Gd +2.7 (6 at 4.06 Å, 67% opposed), −6.9 (6 at 7.03 Å, 67% opposed), +6.4 (6 at 8.11 Å, parallel); U–U −9.8 (6 at 4.06 Å, parallel), +5.2 (6 at 7.03 Å, parallel), +4.4 (6 at 8.11 Å, parallel).", "All of one atom's couplings add up to: Gd +46.6, U −1.19 meV. In such a sum each counts as positive where it favours this order. In the model, parallel spins lie 8.3 meV per spin above this order, with the structure held.", "Cooled in UppASD, the model ends in a spiral or canted state, 12 meV per spin below this order. That gain is 51.7% of the cooled state's energy. In that state the U–U pairs at 4.06 Å that are parallel in this order have a mean cosine of −0.50, and the U–U pairs at 8.11 Å that are parallel in this order have a mean cosine of −0.50.", "In a classical Monte Carlo (UppASD) the cooled state orders at 107 K, against 184 K in mean field. That state isn't the collinear order that was calculated. In one direction its order has next to no stiffness, since its layers or chains are hardly coupled or since couplings cancel, and a lone layer or chain of such spins never quite orders. So the Monte Carlo's figure is only an estimate: the temperature at which the order spreads across the finite sample that was simulated, or across one of its layers. Whether and where the real crystal orders would depend on its anisotropy and on quantum fluctuations, which are left out. The Curie–Weiss temperature is +43 K for these classical spins. In a ferrimagnet the Curie–Weiss temperature describes only the susceptibility far above the transition, and says little about the transition itself.", "With the same couplings, quantum spins that all had one S would have mean-field and Curie–Weiss temperatures (S + 1)/S times as large as these classical ones. But the model's moments differ in size, and if the real spins do too, no such factor holds.", "The remaining notes are on the crystal's structure and ground state.", "The magnetic order is undecided, since the lowest states are too close to rank with confidence.", "In its magnetic order, a distortion shifts atoms by up to 0.02 Å, which is averaged out in the structure that is given."]}, "run_times": {"this_property": ["r²SCAN+rVV10 single point, 13 runs (spin-polarised): from 2.4 min (16 atoms, 48 k-points) to 83 min (32 atoms, 24 k-points) on 16 vCPUs, summing to 3.5 h.", "r²SCAN+rVV10 single point, 2 runs (8 atoms, 98 k-points, spin-polarised): 2.9 to 3.4 min each on 4 vCPUs (Intel Xeon).", "UppASD, classical Heisenberg Monte Carlo temperature scan with the model's ground state (4 spins and 36 couplings per cell, supercells of some thousands of spins): 33 s on 16 vCPUs (AMD EPYC).", "Together these used 57 vCPU-hours."]}}